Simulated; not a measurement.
{"formula": "CeRu4Sb12", "space_group": "Im-3", "property": "a calculation that gave no result", "of": "the elastic constants, and the bulk, shear and Young's moduli, in a hybrid", "method": {"name": "small strains in a hybrid, starting from the crystal as relaxed in PBE0", "program": "dft", "in_general": "The crystal is strained slightly along each independent direction, in the hybrid that relaxed it and its own magnetic order. Each cell's atoms are relaxed on a coarse k-mesh, and r²SCAN's change of stress on a fine one corrects for that, except in a magnetic or correlated insulator, or where a strain nearly closes r²SCAN's gap. The moduli are Hill's means at 0 K. The DFT code relaxes the crystal and each strained cell's atoms, and gives the stresses. Our own scripts combine them and fit the constants."}, "notes": ["Its times may leave out other runs that it had begun."], "structure": {"cell": {"a": 9.265}, "sites": [["Ce", "2a", 0, 0, 0], ["Ru", "8c", 0.25, 0.25, 0.25], ["Sb", "24g", 0, 0.1579, 0.3417]], "relaxed_in": "PBE0", "starting_structure": "a calculated one from the Materials Project"}, "notes_on_the_results": {"notes": ["The electrons did not reach self-consistency."]}, "run_times": {"this_calculation": ["r²SCAN relaxation in a fixed cell for the elastic constants, 7 runs (34 atoms, 5×5×5 k-mesh, spin-polarised): from 12 min (4 steps) to 74 min (5 steps) on 16 vCPUs, summing to 4.5 h.", "r²SCAN relaxation in a fixed cell for the elastic constants, with its SCF unconverged, 2 runs (34 atoms, 5×5×5 k-mesh, spin-polarised): 15 to 28 min each on 16 vCPUs (AMD EPYC).", "PBE0 relaxation in a fixed cell for the elastic constants, 7 runs (34 atoms, 4 k-points, spin-polarised): from 18 min (5 steps) to 3.5 h (7 steps) on 32 vCPUs, summing to 12 h.", "PBE0 relaxation in a fixed cell for the elastic constants, with its SCF unconverged, 3 runs (34 atoms, 4 k-points, spin-polarised): 5.6 to 7.8 min each on 32 vCPUs (Intel Xeon), summing to 21 min.", "r²SCAN single point for the elastic constants, with its SCF unconverged, 3 runs (34 atoms, 4 k-points, spin-polarised): 9.8 to 18 min each on 4 vCPUs (Intel Xeon), summing to 38 min.", "r²SCAN single point for the elastic constants (34 atoms, 4 k-points, spin-polarised): 9.0 min on 4 vCPUs (Intel Xeon).", "Together these used 483 vCPU-hours."]}}